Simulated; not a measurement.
{"formula": "SrSbO2Cl", "space_group": "Cmcm", "property": "lattice thermal conductivity", "of": {"temperature_K": 600}, "method": {"name": "the phonons' Boltzmann equation with three-phonon, four-phonon and isotope scattering, and wave-like tunnelling between branches, on forces from r²SCAN", "program": "The DFT code, phono3py 4.13 and FourPhonon 1.3, with our own scripts for the force constants", "known_error": "In our test of r²SCAN near 300 K on 7 crystals with such strongly damped phonons, it was typically a factor of 1.4 from the measured value, and mostly too low."}, "notes": ["The crystal is taken as perfectly ordered, and any mixing of its elements on one kind of site, as in a solid solution, would usually lower the conductivity, and greatly if their masses differ widely.", "The conductivity is a mean over directions, for the perfect lattice as it is at 0 K, whether or not that survives to this temperature.", "The force constants were fitted to the forces in 128 randomly displaced supercells, with Born charges found by perturbation theory with r²SCAN.", "The strongest bonds set the cubic forces' share, which says little of a loosely held atom.", "The carriers' medians are weighted by the heat that each mode carries, and that of the free path needn't be the product of the other two. These medians follow whichever modes still carry the heat, so more scattering can raise them.", "The carriers' speed along a direction is only its part that way, and the figures that name no direction are of the mean.", "Branches are counted from the lowest at each wavevector.", "The phonons' mesh has 990 wavevectors, and a listed mode's share of the heat is that of all its equivalent wavevectors together. The modes nearest Γ also stand for the longer waves that the mesh misses, so their shares, and those of the lowest frequencies, depend on the mesh. The four-phonon rates are sampled at random, so the lifetime and share of a mode that is scattered mostly that way can be far off.", "Tunnelling between branches is in the conductivity, and is left out of the shares of the heat and of the medians.", "Wavevectors q are in the reciprocal axes of the conventional cell. After ≡ comes the shortest equivalent one.", "The values leave out spin–orbit coupling.", "The remaining notes are on the crystal's structure and ground state.", "The gap in r²SCAN is typically 20 to 30% too narrow, by our tests."], "caution": "Some of these results are doubtful; see the notes after them.", "values": {"conductivity_W_per_m_K": 2.3, "conductivity_by_axis_W_per_m_K": {"a": 1.8, "b": 0.87, "c": 4.3}, "isotopically_pure_conductivity_W_per_m_K": 2.3, "conductivity_in_100_nm_grains_W_per_m_K": 2.0, "conductivity_by_axis_within_one_100_nm_grain_W_per_m_K": {"a": 1.6, "b": 0.7, "c": 3.8}, "frequency_below_which_heat_is_carried_in_100_nm_grains_cm-1": {"50%": 75, "90%": 406}, "percent_of_heat_by_the_lowest_three_branches_in_100_nm_grains": 59, "lattice_thermal_diffusivity_mm2_per_s": 1.1, "isochoric_heat_capacity_MJ_per_m3_K": 2.11, "heat_carriers": {"median_free_path_nm": 6.8, "median_speed_km_per_s": 2.5, "median_lifetime_ps": 3.2, "percent_of_heat_capacity_that_carries_half_the_heat": 3.2}, "heat_carriers_along_the_best_direction": {"median_speed_km_per_s": 2.6, "median_lifetime_ps": 3.1, "percent_of_heat_capacity_that_carries_half_the_heat": 2.6}, "heat_carriers_along_the_worst_direction": {"median_speed_km_per_s": 1.7, "median_lifetime_ps": 6.6, "percent_of_heat_capacity_that_carries_half_the_heat": 0.31}, "frequency_below_which_heat_is_carried_cm-1": {"50%": 69, "90%": 400}, "percent_of_heat_by_frequency_cm-1": {"0 to 50": 32, "50 to 100": 39, "100 to 150": 6, "150 to 200": 2, "200 to 250": 3, "250 to 300": 3, "300 to 350": 2, "350 to 400": 4, "400 to 450": 4, "450 to 500": 2, "over 500": 4}, "percent_of_heat_by_branch": {"1": 17, "2": 22, "3": 26, "4": 5, "5": 3, "6": 1, "7 to 30": 26}, "modes_that_carry_the_most_heat": [{"branch": 3, "at": "q = (0, 0, 1/11)", "equivalent_wavevectors": 2, "frequency_cm-1": 33, "speed_km_per_s": 5.8, "lifetime_ps": 17, "percent_of_heat": 2.1}, {"branch": 3, "at": "q = (0, 1/5, 0)", "equivalent_wavevectors": 2, "frequency_cm-1": 19, "speed_km_per_s": 3.4, "lifetime_ps": 48, "percent_of_heat": 2.0}, {"branch": 1, "at": "q = (0, 0, 1/11)", "equivalent_wavevectors": 2, "frequency_cm-1": 11, "speed_km_per_s": 2.1, "lifetime_ps": 110, "percent_of_heat": 1.8}, {"branch": 3, "at": "q = (1/9, 0, 1/11)", "equivalent_wavevectors": 4, "frequency_cm-1": 39, "speed_km_per_s": 4.8, "lifetime_ps": 9.8, "percent_of_heat": 1.6}, {"branch": 3, "at": "q = (1/9, 1/5, 1/11)", "equivalent_wavevectors": 8, "frequency_cm-1": 43, "speed_km_per_s": 4.5, "lifetime_ps": 6.2, "percent_of_heat": 1.5}, {"branch": 2, "at": "q = (1/9, 0, 0)", "equivalent_wavevectors": 2, "frequency_cm-1": 13, "speed_km_per_s": 2.1, "lifetime_ps": 70, "percent_of_heat": 1.4}, {"branch": 3, "at": "q = (0, 1/5, 1/11)", "equivalent_wavevectors": 4, "frequency_cm-1": 38, "speed_km_per_s": 5.3, "lifetime_ps": 6.3, "percent_of_heat": 1.2}, {"branch": 3, "at": "q = (1/9, 1/5, 2/11)", "equivalent_wavevectors": 8, "frequency_cm-1": 69, "speed_km_per_s": 4.8, "lifetime_ps": 4.8, "percent_of_heat": 1.1}], "heat_capacity_weighted_anharmonic_linewidth_percent_of_frequency": 5.5, "cubic_forces_at_classical_thermal_displacements_percent_of_harmonic": 22, "four_phonon_percent_of_heat_carrying_phonons_scattering": 15, "tunnelling_percent_of_conductivity": 11}, "structure": {"cell": {"a": 5.672, "b": 12.153, "c": 5.459}, "sites": [["Sr", "4c", 0, 0.1216, 0.25], ["Sb", "4c", 0, 0.4248, 0.25], ["O", "8e", 0.2753, 0, 0], ["Cl", "4c", 0, 0.7563, 0.25]], "relaxed_in": "r²SCAN", "starting_structure": "a calculated one, made by putting other elements into a structure from the Materials Project or the Crystallography Open Database and relaxing it with the learned potential PET-OMat"}, "ground_state": {"method": "r²SCAN", "program": "dft", "energy_above_hull_meV_per_atom": 0, "magnetic_order": "none"}, "notes_on_the_results": {"notes": ["The conductivity would be 19% higher without four-phonon scattering, and unchanged in the relaxation-time approximation.", "Our own correction for the longest sound waves, which phono3py's mesh samples poorly, gives 6% of the conductivity.", "The grains' walls are taken to scatter every phonon. The conductivity in grains includes 0.25 W/(m K) of tunnelling, which was calculated again with the walls' scattering added to the modes' widths. The values by axis within one grain include tunnelling.", "Tunnelling isn't calculated again for the mean values without four-phonon scattering and with one isotope of each element, but is held at 0.25 W/(m K).", "By the fitted force constants, the lowest optical mode at Γ is 109 cm⁻¹, moving the atoms mostly along a, with 86% of its kinetic energy on Cl and 10% on Sr; and the lowest mode of the waves that double the cell, at the zone-boundary point q = (1, 0, 0) ≡ (0, 1, 0), is 36 cm⁻¹, moving the atoms mostly along a, with 48% of its kinetic energy on Sb, 38% on Sr and 12% on O. Under 40 cm⁻¹ the fit can be off by tens of cm⁻¹, and can hide a weak instability. A mode can be low because its atoms are heavy, so these shares needn't show which atom is held most loosely.", "At 600 K its phonons are strongly damped. Heat then also shifts their frequencies, which is left out, and can change the value by a third or more.", "A separate calculation of its harmonic spectrum, by frozen waves, found no imaginary mode at its own wavevectors."]}, "run_times": {"this_property": ["Drawing of randomly displaced supercells: 1 s on 4 vCPUs (Intel Xeon).", "r²SCAN single point, 112 runs: from 4 s (30 atoms, 4 k-points) to 13 s (40 atoms, 2×2×2 k-mesh) on 4 vCPUs (AMD EPYC), summing to 16 min.", "r²SCAN single point, 20 runs: from 5 s (30 atoms, 18 k-points) to 26 s (50 atoms, 6 k-points) on 16 vCPUs, summing to 3.4 min.", "r²SCAN DFPT permittivity and Born charges with their ground state (10 atoms, 48 k-points, further k-points of its own for the field's response): 18 s on 16 vCPUs (Intel Xeon).", "phono3py and FourPhonon, phonon Boltzmann transport with three-phonon scattering and randomly sampled four-phonon processes, after a fit of force constants to given forces (10 atoms, 990 three-phonon q-points): 3.9 min on 16 vCPUs (Intel Xeon).", "Together these used 3.1 vCPU-hours."]}}